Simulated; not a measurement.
{"formula": "Sr7Bi3O2", "space_group": "I4/mmm", "property": "surface energy and work function", "of": {"face": "(1 0 3)", "termination": "half a plane of Bi, with Sr at 0.45 Å beneath it as cut"}, "method": {"name": "r²SCAN+rVV10 on a slab", "program": "dft", "known_error": "In our r²SCAN tests, work functions were 0.2 eV too low on average and up to 0.7 (37 faces of 16 crystals), and five elements' mean surface energies within 21% of measurement; compounds' are untested."}, "notes": ["The surface stress is rough: in our test on one face of a metal, it went from 0.8 to 1.9 N/m with the mesh and the thickness.", "The cut leaves half of one plane on each side, and a face that ends in a whole plane can have very different values.", "The cut breaks 15.0 Sr–Bi (3.47 to 3.65 Å) and 5.0 Sr–O (2.52 to 3.09 Å) bonds per nm², for the two new faces together.", "The slab is bare and stoichiometric. A learned potential (PET-OMat) chose its cut and starting positions, from which r²SCAN+rVV10 relaxed it. A reconstruction may have been missed, and no other thickness was tried.", "The values leave out spin–orbit coupling."], "values": {"surface_energy_J_per_m2": 0.59, "work_function_eV": 2.54, "tensile_surface_stress_averaged_over_directions_N_per_m": 0.8, "outer_atoms_move_out_from_slab_middle_A": {"Bi": -0.19}}, "structure": {"cell": {"a": 5.038, "c": 28.02}, "sites": [["Sr", "2a", 0, 0, 0], ["Sr", "4e", 0, 0, 0.2003], ["Sr", "8g", 0, 0.5, 0.0941], ["Bi", "2b", 0, 0, 0.5], ["Bi", "4e", 0, 0, 0.3207], ["O", "4e", 0, 0, 0.09]], "relaxed_in": "r²SCAN+rVV10", "starting_structure": "a calculated one from the Alexandria database", "slab": {"atoms": 72, "thickness_A": 13.3, "surface_cell": {"a": 10.08, "b": 16.12, "gamma": 99.0}}}, "ground_state": {"method": "r²SCAN+rVV10", "program": "dft", "energy_above_hull_meV_per_atom": 54, "magnetic_order": "none"}, "notes_on_the_results": {"notes": ["Another cut of this face gives 0.62 J/m², as the mean of its two sides."]}, "run_times": {"this_property": ["The learned potential PET-OMat, first guess at the structure, which DFT may not use (12 atoms): 15 s on 4 vCPUs (AMD EPYC).", "The learned potential PET-OMat, screening and relaxations of candidate slabs, 4 runs: from 79 s (at most 112 atoms, 1 face) to 5.5 min (at most 112 atoms, 12 faces) on 16 vCPUs, summing to 10 min.", "r²SCAN+rVV10 relaxation in a fixed cell (12 atoms, 64 k-points, cell with vacuum, 5 steps): 45 s on 4 vCPUs (Intel Xeon 6975P-C).", "r²SCAN+rVV10 relaxation in a fixed cell, 4 runs (cell with vacuum): from 2.8 min (36 atoms, 24 k-points, 6 steps) to 13 min (72 atoms, 12 k-points, 7 steps) on 16 vCPUs (AMD EPYC), summing to 25 min.", "r²SCAN+rVV10 single point, 2 runs (12 atoms): 28 s (121 k-points, cell with vacuum) and 64 s (605 k-points) on 4 vCPUs (Intel Xeon 6975P-C).", "r²SCAN+rVV10 single point, 7 runs: from 40 s (12 atoms, 616 k-points) to 11 min (72 atoms, 24 k-points, cell with vacuum) on 16 vCPUs (AMD EPYC), summing to 21 min.", "r²SCAN+rVV10 single point (24 atoms, 308 k-points): 4 s on one H100 GPU.", "Together these used 15 vCPU-hours and 4 s of an H100.", "These runs were for 5 cuts of its faces together."]}}